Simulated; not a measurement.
{"formula": "CuGa2Se4", "space_group": "P-42m", "property": "plasma frequency and Fermi velocity", "method": {"name": "r²SCAN", "program": "The DFT code and BoltzTraP2 26.3.1", "known_error": "In our tests on 28 metals, its plasma frequencies missed the measured ones by 13% in the median and were mostly too high, most of all in the magnets Fe and FeSn, at 1.7 and 2.6 times the measured."}, "notes": ["BoltzTraP2 interpolated the bands from 135 irreducible k-points. The sums over the Fermi surface are at 300 K, without spin–orbit coupling. The plasma frequency is Drude's, unscreened. All electrons are taken to have one mean free path λ, which isn't calculated. Correlations that make electrons heavier are left out."], "structure": {"cell": {"a": 5.313, "c": 5.805}, "sites": [["Cu", "1a", 0, 0, 0], ["Ga", "2f", 0.5, 0, 0.5], ["Se", "4n", 0.2614, 0.2614, 0.2388]], "relaxed_in": "r²SCAN", "starting_structure": "a calculated one, made by putting other elements into a structure from the Materials Project or the Crystallography Open Database and relaxing it with the learned potential PET-OMat"}, "values": {"plasma_frequency_eV": 2.61, "rms_fermi_velocity_1e5_m_per_s": 3.24, "resistivity_times_mean_free_path_1e-16_ohm_m2": 24.4, "lowest_plasma_frequency_eV": 1.76, "highest_plasma_frequency_eV": 2.94, "resistivity_times_mean_free_path_along_best_axis_1e-16_ohm_m2": 20.2, "resistivity_times_mean_free_path_along_worst_axis_1e-16_ohm_m2": 41.8}, "ground_state": {"method": "r²SCAN", "program": "dft", "energy_above_hull_meV_per_atom": 38, "magnetic_order": "none"}, "notes_on_the_results": {"notes": ["The plasma frequency is 2.94 eV in the ab plane and 1.76 along c, with a root mean square of 2.61. On their own k-mesh, these sums have 0.58 states per eV and atom at the Fermi level.", "The resistivity times λ is 20.2 × 10⁻¹⁶ Ω m² in the ab plane and 41.8 along c, with a harmonic mean of 24.4."]}, "run_times": {"this_property": ["r²SCAN single point with band energies, 2 runs (7 atoms, 288 k-points): 18 s (bands at 58 k-points) and 27 s (bands at 135 k-points) on 4 vCPUs (AMD EPYC).", "r²SCAN single point with band energies (7 atoms, 288 k-points, bands at 320 k-points): 19 s on 16 vCPUs (AMD EPYC).", "BoltzTraP2, band interpolation and Boltzmann transport, 2 runs (7 atoms, 3 bands): 2 s (58 irreducible k-points) and 3 s (135 irreducible k-points) on 4 vCPUs (AMD EPYC).", "Together these used 8.4 vCPU-minutes."]}}